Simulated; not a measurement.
{"formula": "TaNbCrMn", "space_group": "P4mm", "property": "magnetic ordering temperature, exchange couplings and magnons", "method": {"name": "r²SCAN linear response, with a classical Monte Carlo", "program": "The DFT code and UppASD 6.0.2"}, "notes": ["The spins are turned slightly, with all the electrons free to relax, and the energy is mapped on E = −Σ J e·e over pairs of unit vectors, so a positive J favours parallel spins.", "The Curie–Weiss temperature is much rougher than an ordering temperature, and can have the wrong sign where couplings compete.", "A coupling's neighbours are the number of such pairs that an atom of its first site has, on average.", "The values leave out spin–orbit coupling.", "The remaining notes are on the crystal's structure and ground state.", "r²SCAN puts the magnetic metals Cr, Fe and Co too low in energy beside many of their compounds, so one that has been made can seem unstable, most of all where that element is among its competing phases.", "r²SCAN can give a metal moments that are too large, or that the real one lacks, and can choose the wrong order."], "caution": "Some of these results are doubtful; see the notes after them.", "structure": {"cell": {"a": 3.068, "c": 6.164}, "sites": [["Ta", "1a", 0, 0, 0], ["Nb", "1a", 0, 0, 0.4944], ["Cr", "1b", 0.5, 0.5, 0.747], ["Mn", "1b", 0.5, 0.5, 0.2466]], "relaxed_in": "r²SCAN", "starting_structure": "a calculated one from the Alexandria database"}, "values": {"curie_temperature_K": 326, "mean_field_temperature_K": 462, "curie_weiss_temperature_K": 423, "model_keeps_the_order": true, "magnon_bandwidth_meV": 633, "mean_spins_with_what_they_induce_μB": {"Cr": 0.6, "Mn": 0.29}, "chief_couplings": [{"pair": "Cr–Cr", "distance_Å": 3.07, "neighbours": 4, "J_meV": 18.9}, {"pair": "Cr–Cr", "distance_Å": 4.34, "neighbours": 4, "J_meV": 4.4}, {"pair": "Cr–Cr", "distance_Å": 6.14, "neighbours": 4, "J_meV": 3.7}, {"pair": "Cr–Cr", "distance_Å": 6.16, "neighbours": 2, "J_meV": 2.5}, {"pair": "Mn–Mn", "distance_Å": 3.07, "neighbours": 4, "J_meV": 0.5}, {"pair": "Cr–Mn", "distance_Å": 3.08, "neighbours": 2, "J_meV": 2.9}, {"pair": "Cr–Mn", "distance_Å": 4.35, "neighbours": 8, "J_meV": 0.7}, {"pair": "Cr–Mn", "distance_Å": 5.32, "neighbours": 4, "J_meV": 0.49}, {"pair": "Cr–Mn", "distance_Å": 5.32, "neighbours": 4, "J_meV": 0.27}]}, "ground_state": {"method": "r²SCAN", "program": "dft", "energy_above_hull_meV_per_atom": 96, "magnetic_order": "ferromagnetic"}, "notes_on_the_results": {"notes": ["In this calculation it is a metal. The moments on Ta (0.23 μB) and Nb (0.28 μB) count as induced, and not as spins. Induced moments are by Hirshfeld's partitioning. The spins of Mn are given the atoms' own moments, by Hirshfeld's partitioning, since the DFT code's figure for the moment that turns with each is much smaller, or of the other sign. The magnons depend on that choice, and are rough.", "All of one atom's couplings add up to: Cr +134, Mn +20.6 meV. The model fades them out between 12 and 24 Å, and each sum is of the faded ones, though the chief couplings are given whole.", "In the model this order is stable against every small turn, so no spiral, canting or other order lies lower.", "Moments this small change their size as they turn, which the model leaves out, so the temperatures may be wrong by a factor of two or more.", "The magnons are from linear spin-wave theory without anisotropy, and the stiffness D of ħω = Dq² is 873 meV Å², the geometric mean of three principal values that run from 530 to 1100. That is an exchange stiffness A of 4.3 pJ/m. The stiffness is for the crystal's own net moment, which is 0.79 times the sum of the model's spins. But the long waves depend too much on distant couplings for that to be given as a value. The higher magnons would be broadened by the electrons' spin flips. The model holds these small moments at a fixed size, so its magnons may be far off.", "The response is on a k-mesh of 1,600 points, with a smearing of 0.1 eV.", "A metal's distant couplings converge slowly. In our test on 142 metals of up to 16 atoms, by the force theorem, a k-mesh 1.5 times as fine, with the couplings faded out by 36 Å, changed the mean-field temperature by a median 1%. It changed those stiffnesses and magnon speeds that we would give as values by a median 3%, and one in ten by over 14%, and it reversed the order's stability against small turns in 9 of the metals."]}, "run_times": {"this_property": ["r²SCAN single point (4 atoms, 216 k-points, spin-polarised, light settings): 7 s on 4 vCPUs (AMD EPYC).", "r²SCAN single point with exchange couplings (4 atoms, 1,600 k-points, spin-polarised): 16 min on 4 vCPUs (Intel Xeon).", "UppASD, classical Heisenberg Monte Carlo temperature scan with the model's ground state and spin waves (2 spins and 1,974 couplings per cell, supercells of some thousands of spins): 5.8 min on 4 vCPUs (Intel Xeon).", "Together these used 87 vCPU-minutes."]}}